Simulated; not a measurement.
{"what": "Decomposition of CH2CNH in the gas", "formula": "C2H3N", "about": "The first step by which one uncharged molecule falls into two, in the gas, which competes with atomic layer deposition. Routes of several steps, chains of radicals, reactions between molecules and those on surfaces weren't searched, and any of them can be far faster. The molecule is a precursor, a co-reactant or a possible by-product of a cycle that deposits a conductor, and may never have been made. Formulas show which atoms are joined, and no multiple bonds.", "method": {"program": "The DFT code, in Gaussian basis sets, with all electrons and scalar relativity (X2C), but for the values that are marked as in plane waves.", "search": "The learned potential OrbMol-v2 searched each species' shapes, conformers and spins. It also ranked the breaking of every bond outside a ring, and the usual eliminations, in which an atom or group moves through a ring of up to six to another that then leaves. It sought the saddles of up to six with low products. DFT followed the loss of each ligand from a metal, and what the potential found likeliest of the rest. Retro-ene steps, those that break two bonds of a ring, and most within one alkyl group weren't searched.", "structures": "The lowest few forms of each low spin, and the saddles, were relaxed in PBE0-D3(BJ), which also gave the harmonic vibrations. That used x2c-TZVPPall on C and H, and the energies' basis on other atoms.", "energies": "Single points on those structures, each with a search for lower electronic states, in x2c-TZVPPall (quadruple zeta from K on) with added diffuse functions, and with no counterpoise correction. Open shells are unrestricted, and so is a singlet where that lowers it. Each species has the spin that is lowest in ωB97M-V, which is the main method, and a saddle has the molecule's. ωB97M(2) is a double hybrid, which can fail badly for a partly filled d shell.", "CCSD(T)": "On restricted Hartree–Fock orbitals, in x2c-TZVPPall, plus MP2's change on going to x2c-QZVPPall with added diffuse functions. Hf to Hg instead have cc-pwCVTZ-PP and cc-pwCVQZ-PP, with core potentials. The valence is correlated, with any shells just under it. It isn't extrapolated to a complete basis.", "plane_waves": "Four functionals that are used on metals' surfaces are shown for comparison, and enter no rate. They are PAW single points on the same structures and spins, with 10 Å or more between periodic images, and cutoffs centred on 510 or 570 eV. RPBE has no dispersion, and optB88-vdW is close kin to rev-vdW-DF2, so their agreement shows little.", "thermal_terms": "An ideal gas of rigid rotors with unscaled harmonic vibrations, in one conformer. The entropy of modes under about 100 cm⁻¹ is damped by Grimme's formula. All the methods share these terms, and the spin–orbit shift.", "charges_and_bond_orders": "Intrinsic charges come from the DFT code's own form of intrinsic atomic orbitals, and bond orders are Wiberg–Mayer indices in similar orbitals.", "rates": "A channel with a saddle has transition-state theory's rate, with no tunnelling. One without is a rough ceiling, as no path was calculated: the equilibrium constant, times the rate at which its products would rejoin at every collision of hard spheres 5 Å across. That ceiling and kT/h cap every channel. A barrier to rejoining, a change of spin or the need to line up can make the real rate lower by powers of ten. Each is then slowed to 100 Pa of N2 by Lindemann and Hinshelwood's formula, with strong collisions and harmonic states. They're forward rates alone, and an error of 10 kJ/mol changes one 8-fold at 300 °C. The shared entropies' error can be tenfold too, and isn't in the spread."}, "check_against_measurements": "On 36 measured main-group bond enthalpies (nearly all to H, halogens or alkyls, and none of them to Ga or In), ωB97M-V is off by a mean of 10 kJ/mol (3.1%), and passes the marks that were set beforehand. Against 5 measured rates of silanes' and aluminium alkyls' eliminations at high pressure, the rates were off by a mean factor of 18.1 in ωB97M-V, 19.8 in PBE0-D3(BJ) and 86.0 in r²SCAN-D4. As free-energy barriers, in ωB97M-V, 8 differences between them of over 0.2 eV (0.68 on average) were 29% off, and 100% had the right sign. So ωB97M-V missed our pass mark (tenfold, with differences under 50% off and 85% right in sign). No transition metal's rate was checked, nor the slowing at low pressure.", "searched": {"starts_of_the_molecule": 32, "channels_ranked_by_the_learned_potential": 4, "saddles_sought": 0, "saddles_that_it_found": 0}, "doubts": ["A molecule with a ring or a multiple bond often falls apart fastest by a shift of hydrogen, a retro-ene step or its ring's opening, which the total lacks."], "channels": [{"reaction": "CH2CNH → CH2CN + H", "how": "a covalent bond breaks", "products_less_the_molecule": {"enthalpy_at_298_K_kJ_per_mol": {"ωB97M-V": 300.2, "PBE0-D3(BJ)": 294.2, "r²SCAN-D4": 288.2, "ωB97M(2)": 292.4, "CCSD(T)": 289.0}, "agreement": "They agree on its sign, and span 12 kJ/mol, or 4% of ωB97M-V's.", "the_same_in_plane_waves": {"rev-vdW-DF2": 308.2, "r²SCAN+rVV10": 287.7, "optB88-vdW": 300.3, "RPBE": 283.4}, "PBE0-D3(BJ)_entropy_at_298_K_and_1_bar_J_per_mol_K": 113}, "ceiling_on_the_forward_rate_at_300_°C": {"log10_per_s_in_100_Pa_of_N2": {"ωB97M-V": -12.8, "PBE0-D3(BJ)": -12.4, "r²SCAN-D4": -11.9, "ωB97M(2)": -12.2, "CCSD(T)": -11.9}, "in_ωB97M-V": {"at_high_pressure": {"log10_per_s": -10.8, "Arrhenius_energy_kJ_per_mol": 302, "log10_of_the_prefactor_per_s": 16.7}, "log10_of_the_share_of_10_Pa_of_this_reactant_that_this_step_alone_would_split_at_equilibrium": -8.7}}}], "these_channels_together": {"conditions": "10 Pa of the vapour in 100 Pa of N2. In ωB97M-V at 300 °C the fastest is CH2CNH → CH2CN + H, which has only a ceiling. It's for single molecules, with no oligomer counted.", "fastest_of_them_at_300_°C": "the same in every method", "log10_of_the_ceiling_on_the_forward_rate_per_s": {"100 °C": {"ωB97M-V": -27.0, "PBE0-D3(BJ)": -26.2, "r²SCAN-D4": -25.5, "ωB97M(2)": -26.0, "CCSD(T)": -25.5}, "200 °C": {"ωB97M-V": -18.4, "PBE0-D3(BJ)": -17.8, "r²SCAN-D4": -17.2, "ωB97M(2)": -17.6, "CCSD(T)": -17.3}, "300 °C": {"ωB97M-V": -12.8, "PBE0-D3(BJ)": -12.4, "r²SCAN-D4": -11.9, "ωB97M(2)": -12.2, "CCSD(T)": -11.9}, "400 °C": {"ωB97M-V": -9.0, "PBE0-D3(BJ)": -8.6, "r²SCAN-D4": -8.2, "ωB97M(2)": -8.5, "CCSD(T)": -8.3}}, "spread_across_methods_in_powers_of_ten": {"100 °C": 1.5, "200 °C": 1.2, "300 °C": 0.9, "400 °C": 0.8}, "°C_at_which_the_ceiling_on_the_forward_rate_reaches_0.01_per_s": {"ωB97M-V": 730, "PBE0-D3(BJ)": 715, "r²SCAN-D4": 695, "ωB97M(2)": 710, "CCSD(T)": 695}, "°C_at_which_CH2CNH → CH2CN + H_alone_would_split_1%_of_10_Pa_of_its_reactant_at_equilibrium": {"ωB97M-V": "over 800", "PBE0-D3(BJ)": "over 800", "r²SCAN-D4": 780, "ωB97M(2)": 795, "CCSD(T)": 785}}, "species": [{"species": "CH2CNH", "spin_in_ωB97M-V": "singlet", "in_PBE0-D3(BJ)": {"bond_lengths_Å": {"C–H": [1.08], "C–C": [1.3], "C–N": [1.22], "N–H": [1.02]}, "dipole_moment_D": 1.45, "highest_filled_level_eV": -6.97, "orbital_gap_eV": 6.76, "zero_point_energy_kJ_per_mol": 115.3, "entropy_at_298_K_J_per_mol_K": 250, "atoms_Å": "C 0.000 0.000 0.000; H 0.925 0.559 -0.013; H -0.065 -0.912 0.576; C -1.037 0.432 -0.663; N -1.966 0.773 -1.373; H -2.647 1.400 -0.952"}}, {"species": "CH2CN", "spin_in_ωB97M-V": "doublet", "in_PBE0-D3(BJ)": {"bond_lengths_Å": {"C–H": [1.08], "C–C": [1.38], "C–N": [1.17]}, "atoms_Å": "C 0.000 0.000 0.000; H 0.649 0.857 0.109; H -0.564 -0.137 -0.911; C -0.109 -0.915 1.022; N -0.201 -1.690 1.887"}}, {"species": "H", "spin_in_ωB97M-V": "doublet"}], "relaxed_again_in_plane_waves": {"method": "From the same search, relaxed in rev-vdW-DF2 with the spin held, and with vibrations by finite differences. Its entropy is harmonic, at 1 bar, with softer modes raised to 50 cm⁻¹.", "species": [{"species": "CH2CNH", "in_rev-vdW-DF2": {"spin": "singlet", "entropy_at_298_K_J_per_mol_K": 251, "wavenumbers_cm⁻¹_(imaginary_as_negative)": "402 463 659 868 960 997 1135 1385 2066 3080 3164 3362"}}]}, "run_times": ["search over shapes, conformers and spins, with the learned potential OrbMol-v2, 2 runs (5 to 6 atoms): 12 to 16 s each on 4 vCPUs (AMD EPYC).", "rev-vdW-DF2 relaxations and vibrations in plane waves, in the DFT code (6 atoms): 407 s on 8 vCPUs (AMD EPYC).", "single points in four functionals in plane waves, in the DFT code, 4 runs (1 to 6 atoms): 70 to 99 s each on 8 vCPUs (AMD EPYC).", "PBE0-D3(BJ) relaxations and vibrations, in the DFT code, 3 runs (1 to 6 atoms): 3 to 54 s each on 4 vCPUs (AMD EPYC).", "single points in four functionals, with PBE0's charges and bond orders, in the DFT code, 3 runs (1 to 6 atoms): 4 to 26 s each on 4 vCPUs (AMD EPYC).", "survey of the ways to fall apart, with the learned potential OrbMol-v2 (6 atoms): 16 s on 4 vCPUs (Intel Xeon).", "CCSD(T) in a triple-zeta basis, and MP2 in a quadruple-zeta one, in the DFT code, 3 runs (1 to 6 atoms): 2 to 13 s each on 4 vCPUs (AMD EPYC)."]}